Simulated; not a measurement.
{"material": "amorphous SiO₂/largely crystalline HfO₂ with an oxide layer of 75% Na and 25% Dy", "family": "dipole layers between amorphous silica and largely crystalline hafnia", "design": {"dopant": "Na", "codopant": "Dy", "share": 25}, "added_cations_1e14_per_cm2": {"Dy": 1.81, "Na": 5.44}, "method": "Learned potentials made this structure. NEP89 quenched the two films, and PET-MAD relaxed them, and then, with every mass set to 25 u, melted the middle of the stack at 5000 K, held it at 3200 K for 4.5 ps, cooled it to 1400 K in 9 ps and then to 100 K, and relaxed it. r²SCAN in our DFT code at 500 eV (PAW, Γ point, dipole correction) then relaxed it for up to 12 steps, towards 0.12 eV/Å. Atoms tagged 0 stayed where the potentials put them, and those tagged 2 moved as one body. The undoped stacks' and crystalline oxides' values were calculated beforehand in our DFT code, with the same PAW files. A threshold shift is the vacuum step of a blank, which is the same stack with a layer of HfO₂, less this stack's. The learned potential is poor for open 4f shells, so it melted Y in place of Dy, and only the DFT relaxation tells the two apart. There Dy is trivalent, with its 4f electrons held in the core, so their levels are left out of the gap.", "check_against_measurements": "This method missed its check: for six elements, differences between mean shifts were 0.32 V off, where 0.25 was allowed and predicting no change gives 0.44. That supports a large change's direction, and not its size. The other quantities are unchecked. Measured with Dy alone, in other stacks: about −0.25 V from a 1 nm cap, of which an unknown share reached the interface (Van Elshocht et al., Journal of Vacuum Science and Technology B 27, 209, 2009). No measured shift was compared for Na.", "limits": "There is no silicon channel, gate metal or fixed charge, and the layer was put at the interface by hand. The potentials have no explicit long-range electrostatics. PET-MAD's energies favour large dipoles more than r²SCAN's do, so it probably exaggerates differences between layers. The slab's free faces can set its gap. The melt's height is fixed by an assumed volume for each oxide, which the added thickness mostly repeats.", "note": "This is one small glass. Its step scatters from glass to glass by 0.6 to 1.2 V, depending on the layer, so only the mean of many is a prediction. A state's shares are as our DFT code divides it among the atoms, and another division would give other shares.", "caution": "Some of these results are doubtful; see the notes after them.", "zero_of_the_shifts": "The blank only adds HfO₂ to HfO₂, which should shift nothing, yet its vacuum step lies 0.26 ± 0.05 V from that of the stack with no layer, for an unknown cause. So the zero of these shifts is unsure by about that much, and those from the blank were mostly more negative than the measured ones.", "threshold_shift_of_all_cells_V": {"mean": -1.34, "standard_error": 0.082, "cells": 127, "mean_from_the_stack_with_no_layer": -1.087}, "r2SCAN": {"vacuum_step_hafnia_less_silica_eV": 0.877, "slab_gap_eV": 3.104, "highest_filled_state_shares": {"O": 0.95, "Si": 0.0, "Hf": 0.05, "Na": 0.0, "Dy": 0.0}, "lowest_empty_state_shares": {"O": 0.67, "Si": 0.31, "Hf": 0.0, "Na": 0.02, "Dy": 0.0}, "threshold_shift_V": -1.853, "largest_force_left_eV_per_angstrom": 0.104, "dopants": {"Dy": {"effective_coordination_number": 4.77, "oxygen_bond_angstrom": 2.221, "share_of_its_oxygens_on_Si": 0.36, "share_of_its_oxygens_on_Hf": 0.64}, "Na": {"effective_coordination_number": 4.12, "oxygen_bond_angstrom": 2.347, "share_of_its_oxygens_on_Si": 0.33, "share_of_its_oxygens_on_Hf": 0.71}}, "Si_O_Si_bridges": 46, "oxygens_on_one_Si": 4, "O_O_bonds": 0}, "structure_from_the_learned_potentials": {"cell_angstrom": [10.5, 10.5, 29.0], "elements": "O O O O O O Si O Si Si Si O O O O O Si Si Si O O O O O O Si Si Si O O O Si O O O O Si O O O O Si O O O O Si Si O O Si Si O O Si O O O O O Si Si Si Si O O O Si O O O Si O O Hf O O Hf O Hf O O O Hf O Hf O O O O Hf O Hf Hf Hf Hf O O O O O O Hf O O O Hf O Hf O O O O Hf O O Hf Hf O O O Hf O O Hf O Hf O O O Hf Hf O O O Hf Hf O O O O Hf O O O O Na Dy Na O O O Na Na Dy Na Na O", "tags": "10111001101101000101001001100010000101111001000010001111001111100101010121112212222122111221211121121122211112112222121221122112211122122111222111111111111111", "positions_angstrom": [[8.07, 2.556, 10.227], [5.072, 6.774, 6.738], [5.793, 5.826, 10.025], [7.993, 4.396, 11.999], [0.68, 8.266, 12.142], [7.881, 7.636, 6.401], [1.552, 8.604, 6.744], [6.285, 8.406, 11.066], [4.211, 5.404, 10.086], [4.148, 9.952, 6.576], [9.037, 0.506, 13.308], [3.767, 6.375, 11.352], [2.979, 3.093, 6.646], [3.671, 1.919, 12.625], [3.766, 5.393, 8.468], [9.77, 1.144, 8.833], [4.413, 2.364, 6.877], [6.72, 9.929, 11.462], [8.202, 1.289, 9.237], [3.868, 3.878, 10.616], [1.189, 4.68, 8.227], [5.832, 3.13, 6.569], [1.846, 6.118, 12.917], [2.469, 7.542, 7.608], [9.342, 5.638, 5.68], [0.834, 6.729, 11.826], [3.477, 5.981, 12.956], [9.357, 4.074, 6.127], [6.7, 7.83, 8.593], [0.802, 9.751, 7.607], [1.097, 6.51, 10.228], [0.252, 5.694, 9.088], [4.373, 0.968, 6.029], [9.897, 6.681, 8.088], [2.63, 5.498, 6.145], [8.126, 6.728, 10.614], [3.447, 0.871, 9.03], [8.934, 2.082, 12.8], [0.752, 10.039, 10.3], [6.358, 2.317, 12.211], [9.979, 5.93, 12.283], [7.42, 2.819, 6.849], [1.883, 1.278, 8.847], [5.34, 10.268, 12.398], [0.444, 3.66, 6.039], [4.423, 2.023, 8.465], [1.805, 4.212, 6.77], [0.62, 0.262, 8.846], [7.972, 10.058, 12.463], [3.784, 10.035, 8.169], [9.432, 7.019, 6.548], [6.34, 7.835, 7.015], [4.102, 6.589, 14.277], [9.703, 4.8, 9.943], [6.688, 7.195, 10.067], [3.844, 4.392, 13.118], [8.34, 2.939, 5.441], [7.462, 1.465, 7.782], [3.686, 2.948, 15.547], [4.04, 0.654, 10.463], [3.898, 0.442, 12.037], [8.884, 5.433, 11.176], [3.119, 3.362, 12.059], [3.541, 6.37, 7.193], [8.438, 3.956, 7.525], [7.26, 0.161, 10.053], [2.795, 9.296, 5.871], [7.801, 2.781, 11.858], [5.598, 9.187, 6.451], [2.598, 10.021, 12.314], [0.24, 7.899, 6.004], [1.022, 9.802, 11.89], [7.863, 3.136, 21.541], [4.292, 6.589, 17.432], [3.091, 6.412, 19.11], [1.046, 1.693, 19.741], [7.863, 10.138, 21.542], [4.025, 1.383, 22.038], [0.038, 0.122, 12.832], [1.359, 6.632, 23.133], [7.907, 1.385, 23.498], [10.391, 6.634, 21.74], [10.39, 3.134, 21.742], [9.959, 3.11, 19.234], [2.654, 4.882, 23.51], [1.36, 3.132, 23.134], [1.792, 9.527, 18.773], [5.169, 9.792, 18.037], [9.114, 1.273, 19.836], [7.906, 4.884, 23.496], [6.614, 3.131, 23.128], [3.964, 8.162, 19.768], [9.277, 4.883, 22.026], [2.612, 3.041, 19.3], [8.593, 6.785, 19.288], [7.853, 4.826, 16.818], [0.213, 1.382, 23.554], [0.807, 2.263, 14.778], [8.298, 3.268, 17.907], [5.467, 1.381, 23.559], [2.255, 10.228, 15.885], [1.598, 6.95, 17.794], [1.36, 10.131, 23.134], [0.213, 4.884, 23.556], [2.613, 6.636, 21.552], [9.047, 4.858, 19.97], [0.793, 5.072, 17.145], [1.081, 4.512, 19.332], [1.184, 8.857, 16.84], [10.389, 10.132, 21.743], [10.33, 8.122, 15.675], [4.111, 1.535, 20.013], [5.138, 10.132, 21.746], [6.614, 6.631, 23.127], [2.654, 1.386, 23.511], [5.466, 8.381, 23.559], [5.864, 7.899, 17.699], [9.277, 1.383, 22.026], [9.673, 8.454, 19.949], [2.612, 3.137, 21.551], [7.864, 6.636, 21.541], [2.181, 1.771, 16.076], [6.536, 8.158, 15.914], [2.654, 8.385, 23.508], [4.026, 8.382, 22.037], [7.699, 8.481, 18.336], [3.958, 4.931, 15.977], [5.467, 4.882, 23.559], [7.906, 8.384, 23.496], [9.469, 6.062, 17.65], [3.61, 10.332, 19.095], [0.068, 10.318, 19.494], [0.212, 8.381, 23.556], [5.138, 3.132, 21.746], [0.599, 2.97, 17.421], [6.614, 10.131, 23.128], [9.277, 8.382, 22.026], [2.945, 1.471, 17.94], [6.007, 4.575, 15.977], [6.915, 6.032, 18.354], [5.138, 6.631, 21.745], [4.025, 4.882, 22.038], [2.612, 10.138, 21.552], [3.924, 4.748, 19.935], [8.679, 0.319, 14.845], [9.446, 4.524, 15.583], [9.446, 2.064, 16.102], [0.459, 4.148, 13.93], [7.064, 0.009, 19.493], [10.122, 10.076, 17.529], [1.814, 5.086, 15.43], [2.909, 4.468, 17.669], [5.472, 2.849, 14.172], [6.479, 3.973, 19.78], [8.549, 9.07, 16.216], [4.935, 8.637, 14.435], [5.664, 2.622, 10.145], [1.56, 3.486, 12.041]]}, "structure_after_r2SCAN": {"cell_angstrom": [10.5, 10.5, 29.0], "elements": "O O O O O O Si O Si Si Si O O O O O Si Si Si O O O O O O Si Si Si O O O Si O O O O Si O O O O Si O O O O Si Si O O Si Si O O Si O O O O O Si Si Si Si O O O Si O O O Si O O Hf O O Hf O Hf O O O Hf O Hf O O O O Hf O Hf Hf Hf Hf O O O O O O Hf O O O Hf O Hf O O O O Hf O O Hf Hf O O O Hf O O Hf O Hf O O O Hf Hf O O O Hf Hf O O O O Hf O O O O Na Dy Na O O O Na Na Dy Na Na O", "tags": "10111001101101000101001001100010000101111001000010001111001111100101010121112212222122111221211121121122211112112222121221122112211122122111222111111111111111", "positions_angstrom": [[8.026, 2.581, 10.179], [5.072, 6.774, 6.738], [5.87, 5.826, 9.988], [7.955, 4.449, 11.936], [0.597, 8.303, 12.106], [7.881, 7.636, 6.401], [1.552, 8.604, 6.744], [6.347, 8.423, 11.077], [4.288, 5.408, 10.051], [4.148, 9.952, 6.576], [9.11, 0.604, 13.243], [3.815, 6.445, 11.227], [2.979, 3.093, 6.646], [3.668, 1.958, 12.549], [3.766, 5.393, 8.468], [9.77, 1.144, 8.833], [4.413, 2.364, 6.877], [6.757, 9.954, 11.479], [8.202, 1.289, 9.237], [3.97, 3.888, 10.572], [1.189, 4.68, 8.227], [5.832, 3.13, 6.569], [1.952, 6.279, 12.855], [2.469, 7.542, 7.608], [9.342, 5.638, 5.68], [0.859, 6.78, 11.795], [3.576, 6.094, 12.847], [9.357, 4.074, 6.127], [6.7, 7.83, 8.593], [0.802, 9.751, 7.607], [1.094, 6.549, 10.191], [0.252, 5.694, 9.088], [4.373, 0.968, 6.029], [9.897, 6.681, 8.088], [2.63, 5.498, 6.145], [8.196, 6.767, 10.597], [3.447, 0.871, 9.03], [9.01, 2.142, 12.675], [0.778, 10.006, 10.262], [6.413, 2.319, 12.252], [10.048, 5.922, 12.259], [7.42, 2.819, 6.849], [1.883, 1.278, 8.847], [5.366, 10.295, 12.38], [0.444, 3.66, 6.039], [4.423, 2.023, 8.465], [1.805, 4.212, 6.77], [0.62, 0.262, 8.846], [8.018, 10.114, 12.463], [3.784, 10.035, 8.169], [9.432, 7.019, 6.548], [6.34, 7.835, 7.015], [4.33, 6.738, 14.082], [9.714, 4.794, 9.934], [6.74, 7.208, 10.078], [3.91, 4.508, 13.019], [8.34, 2.939, 5.441], [7.462, 1.465, 7.782], [4.04, 3.164, 15.331], [4.065, 0.632, 10.446], [3.909, 0.46, 12.036], [8.922, 5.452, 11.177], [3.185, 3.434, 12.017], [3.541, 6.37, 7.193], [8.438, 3.956, 7.525], [7.275, 0.16, 10.045], [2.795, 9.296, 5.871], [7.821, 2.832, 11.823], [5.598, 9.187, 6.451], [2.622, 10.008, 12.262], [0.24, 7.899, 6.004], [1.045, 9.81, 11.859], [8.54, 3.396, 21.291], [4.768, 6.856, 17.168], [3.681, 6.675, 18.941], [1.631, 1.953, 19.501], [8.539, 10.398, 21.292], [4.701, 1.643, 21.788], [0.098, 0.209, 12.753], [2.036, 6.892, 22.883], [8.584, 1.645, 23.248], [11.068, 6.894, 21.489], [11.067, 3.394, 21.491], [10.48, 3.336, 19.03], [3.331, 5.142, 23.259], [2.036, 3.392, 22.884], [2.388, 9.792, 18.53], [5.715, 10.084, 17.721], [9.709, 1.495, 19.584], [8.583, 5.144, 23.246], [7.291, 3.391, 22.878], [4.657, 8.406, 19.482], [9.953, 5.143, 21.776], [3.221, 3.288, 19.128], [9.112, 7.016, 19.074], [8.223, 5.006, 16.625], [0.89, 1.642, 23.304], [1.114, 2.381, 14.653], [8.705, 3.507, 17.774], [6.144, 1.641, 23.309], [2.783, 10.468, 15.641], [2.129, 7.234, 17.672], [2.037, 10.391, 22.884], [0.889, 5.144, 23.305], [3.29, 6.896, 21.302], [9.687, 5.137, 19.716], [1.343, 5.387, 17.141], [1.684, 4.743, 19.183], [1.721, 9.101, 16.613], [11.066, 10.392, 21.493], [10.881, 8.349, 15.461], [4.759, 1.803, 19.744], [5.814, 10.392, 21.496], [7.29, 6.891, 22.877], [3.331, 1.646, 23.26], [6.143, 8.641, 23.309], [6.347, 8.117, 17.59], [9.954, 1.643, 21.776], [10.282, 8.676, 19.678], [3.288, 3.397, 21.301], [8.541, 6.896, 21.291], [2.575, 1.993, 15.891], [7.056, 8.206, 15.79], [3.331, 8.645, 23.258], [4.703, 8.642, 21.786], [8.213, 8.737, 18.171], [4.372, 5.153, 15.772], [6.143, 5.142, 23.309], [8.583, 8.644, 23.246], [9.91, 6.243, 17.331], [4.2, 10.623, 18.821], [0.662, 10.546, 19.26], [0.889, 8.641, 23.306], [5.814, 3.392, 21.496], [0.952, 3.29, 17.209], [7.29, 10.391, 22.878], [9.954, 8.642, 21.776], [3.464, 1.75, 17.712], [6.337, 4.727, 15.867], [7.39, 6.292, 18.24], [5.815, 6.891, 21.494], [4.701, 5.142, 21.788], [3.288, 10.398, 21.302], [4.566, 5.018, 19.686], [8.838, 0.469, 14.798], [9.376, 4.51, 15.124], [9.752, 2.218, 16.004], [0.678, 4.292, 13.923], [7.659, 0.285, 19.266], [10.676, 10.3, 17.295], [2.101, 5.267, 15.328], [3.422, 4.714, 17.49], [6.033, 2.81, 14.422], [7.026, 4.132, 19.534], [9.042, 9.177, 16.091], [5.364, 8.688, 14.417], [5.647, 2.496, 10.213], [1.636, 3.631, 11.932]]}, "notes_on_the_results": {"known_limit": "Where our DFT code holds a lanthanide's 4f shell in the core, it uses pslibrary's PAW files with an added f projector. That projector was set by agreement with VASP, so a repeat in VASP isn't wholly independent. "}, "run_times": ["melt and quench of 2 cells with the learned potential PET-MAD, 64 runs (158 atoms): 2,603 to 5,170 s each on 4 vCPUs (AMD EPYC, Intel Xeon).", "r²SCAN relaxation in our DFT code, 127 runs (158 atoms): 119 to 779 s each on 16 vCPUs (AMD EPYC, Intel Xeon).", "HSE06 single point in our DFT code, 4 runs (158 atoms): 431 to 1,361 s each on 16 vCPUs (AMD EPYC, Intel Xeon)."]}